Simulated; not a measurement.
{"formula": "Fe3Al", "space_group": "Fm-3m", "property": "the elastic constants, and the bulk, shear and Young's moduli", "method": {"name": "small strains, starting from the crystal as relaxed in r²SCAN+D3", "program": "our DFT code", "run_in": "r²SCAN+D3", "as_run": ["Our DFT code strained the relaxed crystal, in r²SCAN+D3."], "in_general": "The cell is strained slightly along each independent direction, its atoms are relaxed, and the elastic constants are read from the stresses, in the ground state's own method and magnetic order. The moduli are Hill's means for a dense polycrystal at 0 K. They say how a perfect crystal gives at first, and nothing of when it yields or breaks. Our DFT code, VASP or ABINIT gives the forces and stresses, and our own scripts fit the constants to them. Outside our DFT code they also relax the atoms, and they correct VASP's stress for its cutoff."}, "notes": ["Our DFT code strained the relaxed crystal, in r²SCAN+D3."], "caution": "Some of these results are doubtful; see the notes after them.", "structure": {"cell": {"a": 5.756}, "sites": [["Fe", "4a", 0, 0, 0], ["Fe", "8c", 0.25, 0.25, 0.25], ["Al", "4b", 0.5, 0.5, 0.5]], "relaxed_in": "r²SCAN+D3", "starting_structure": "a calculated one from the Materials Project"}, "values": {"bulk_modulus_in_GPa": null, "shear_modulus_in_GPa": null, "Young's_modulus_in_GPa": null}, "notes_on_the_results": {"notes": ["Stiffness: no reliable result. A strained cell lies 1.4 meV per atom lower than it would if its stress were linear in the strain, so the stresses give no reliable elastic constants. That can happen where a strain lets an open shell's orbitals or spins settle into another state, or where the crystal is near an instability.", "A linear fit to the stresses all the same gives, in GPa, C₁₁ = 44.4, C₁₂ = 209, C₄₄ = 97.8 (atoms relaxed under strains of about 2%). By those the crystal would be mechanically unstable. These numbers may be far off, and don't count as results."]}, "run_times": {"this_calculation": ["Our DFT code, r²SCAN+D3 relaxation in a fixed cell for the elastic constants, 3 runs (4 atoms, 18×18×18 k-mesh, spin-polarised): from 16 s (1 step) to 2.0 min (3 steps) on 16 vCPUs, summing to 3.1 min."]}}